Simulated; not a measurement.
{"formula": "InCrS2", "space_group": "Cm", "property": "effective masses", "method": {"name": "r²SCAN without spin–orbit coupling or phonons, as the bare bands' conductivity masses, averaged over each edge's carriers at 300 K", "program": "The DFT code and BoltzTraP2 26.3.1", "known_error": "We have no test on magnets, whose masses depend strongly on the functional."}, "notes": ["The layers lie in the bc plane.", "A carrier's mass is the harmonic mean over directions.", "The distance to the next band is the least at one k-point, among the states within 0.1 eV of the edge.", "Spin–orbit coupling on its heavy atoms can change the masses markedly.", "The moments are held in their order, which a real crystal may have lost at 300 K. Another order, even of nearly the same energy, can halve or double a heavy mass.", "The remaining notes are on the crystal's structure and ground state.", "r²SCAN can choose the wrong magnetic order, or give one to a crystal that really has none."], "caution": "The crystal's structure or ground state is in some doubt; see the notes after the results.", "values": {"electron_mass_mₑ": 1.3, "electron_masses_by_direction_mₑ": {"along b": 0.55, "at 32° from c": 3.3, "at 18° from [101]": 5.6}, "electron_mass_within_layers_mₑ": 0.97, "electron_density_of_states_mass_mₑ": 4.1, "effective_density_of_conduction_states_at_300_K_per_cm3": 2.1e+20, "distance_to_the_next_conduction_band_of_its_spin_eV": 0.07, "hole_mass_mₑ": 2.4, "hole_masses_by_direction_mₑ": {"at 25° from [10−1]": 1.7, "along b": 2.2, "at 26° from [101]": 4.1}, "hole_mass_within_layers_mₑ": 2.2, "hole_density_of_states_mass_mₑ": 3.4, "effective_density_of_valence_states_at_300_K_per_cm3": 1.6e+20, "distance_to_the_next_valence_band_of_its_spin_eV": 0.15}, "structure": {"cell": {"a": 16.501, "b": 3.536, "c": 5.983, "beta": 96.98}, "sites": [["In", "2a", 0, 0, 0], ["In", "2a", 0.4068, 0, 0.5114], ["Cr", "2a", 0.2019, 0, 0.4329], ["Cr", "2a", 0.7093, 0, 0.9579], ["S", "2a", 0.1309, 0, 0.7614], ["S", "2a", 0.2907, 0, 0.1429], ["S", "2a", 0.6199, 0, 0.2478], ["S", "2a", 0.7835, 0, 0.6324]], "relaxed_in": "r²SCAN", "starting_structure": "a calculated one from the Alexandria database"}, "ground_state": {"method": "r²SCAN", "program": "dft", "energy_above_hull_meV_per_atom": 32, "magnetic_order": "antiferromagnetic"}, "notes_on_the_results": {"notes": ["The magnetic cell is twice as large as the crystal's primitive cell. That folds the bands, so the next band can be the same one, brought from another wavevector.", "The remaining notes are on the crystal's structure and ground state.", "The crystal's relaxation began in space group R3m with 4 atoms in the primitive cell, and didn't keep that symmetry.", "Against the structure on which the magnetic orders were first compared, the lowest one's relaxation strains the crystal by up to 1.2% and shifts atoms by up to 0.80 Å.", "Without a U, the gap in r²SCAN of a compound with moments on an open d shell can be several times too narrow."]}, "run_times": {"this_property": ["r²SCAN single point with band energies, 7 runs (16 atoms, 800 k-points, spin-polarised): from 55 s (bands at 1 k-point) to 2.3 min (bands at 285 k-points) on 16 vCPUs (AMD EPYC), summing to 12 min.", "BoltzTraP2, band interpolation and Boltzmann transport (16 atoms, 14 bands, 822 irreducible k-points): 34 s on 4 vCPUs (AMD EPYC).", "Together these used 3.4 vCPU-hours."]}}